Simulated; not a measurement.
{"series": "Exchange of hydroxide, oxide or water for C₃H₄O₄, to give Sn(IV) with n × malonate, at a net charge of 0", "what_changes": "the number of ligands, n", "about": "These values are gathered from the members' own records, and the series may have further members that aren't given here. A pair of members is compared in the methods that have both. The methods disagree on it if two put it in opposite orders, each by more than any stated margin, and it's otherwise too close to tell if one is within that margin. Signs are counted likewise. A percentage is null where the mean size is within the margin. Agreement between methods doesn't show that they're right.", "quantities": [{"quantity": "log₁₀ K of exchange, with 12 outer waters", "methods_and_checks": ["Single points in def2-TZVPD and SMD water, with any CCSD(T) in a local approximation (DLPNO) and near its basis limit, on B3LYP-D4's structures and vibrations of the lowest forms that a learned potential proposed, at 25 °C. Any CCSD(T) has ωB97M-V's outer waters. All methods share their arrangements, which scatter by about 6 kJ/mol a solute, so small differences between members may be chance. We found too few measured constants of this sort to check it. As a rough guide, this is the check of our binding constants. Against 553 binding constants that were measured, or follow from measured constants, ωB97M-V's values with 12 outer waters were 2.5 powers of ten off on average (50% of their mean size), with a mean error of +1.8."], "members": [{"member": "n = 1", "note": "[Sn(OH)₄(H₂O)₂] + C₃H₄O₄ ⇌ [Sn(C₃H₂O₄)(OH)₂(H₂O)₂] + 2 H₂O.", "ωB97M-V": 6.3, "PBE0-D3(BJ)": 6.8, "r²SCAN-D4": 5.6, "CCSD(T)": 6.8}, {"member": "n = 2", "note": "[Sn(C₃H₂O₄)(OH)₂(H₂O)₂] + C₃H₄O₄ ⇌ [Sn(C₃H₂O₄)₂(H₂O)₂] + 2 H₂O.", "ωB97M-V": 1.7, "PBE0-D3(BJ)": 2.5, "r²SCAN-D4": 1.2}], "agreement": {"margin": 0.5, "all methods": {"on_each_member's_sign": {"agree": 2, "disagree": 0}, "on_each_pair's_order": {"agree": 1, "disagree": 0}}, "PBE0-D3(BJ) against ωB97M-V": {"on_each_member's_sign": {"agree": 2, "disagree": 0}, "on_each_pair's_order": {"agree": 1, "disagree": 0}, "mean_difference": 0.65, "mean_absolute_difference_as_percent_of_the_mean_size": 16.2, "mean_absolute_difference_in_changes_between_members_as_percent_of_their_mean_size": 6.5}, "r²SCAN-D4 against ωB97M-V": {"on_each_member's_sign": {"agree": 2, "disagree": 0}, "on_each_pair's_order": {"agree": 1, "disagree": 0}, "mean_difference": -0.6, "mean_absolute_difference_as_percent_of_the_mean_size": 15.0, "mean_absolute_difference_in_changes_between_members_as_percent_of_their_mean_size": 4.3}}}, {"quantity": "log₁₀ K of exchange, with no outer waters", "methods_and_checks": ["Single points in def2-TZVPD and SMD water, with any CCSD(T) in a local approximation (DLPNO) and near its basis limit, on B3LYP-D4's structures and vibrations of the lowest forms that a learned potential proposed, at 25 °C. Each species' form was chosen by ωB97M-V, allowing for outer waters, and so needn't be its lowest without them, or in another method. We found too few measured constants of this sort to check it. As a rough guide, this is the check of our binding constants. Against 553 binding constants that were measured, or follow from measured constants, ωB97M-V's values with no outer waters were 9.3 powers of ten off on average (185% of their mean size), with a mean error of +9.3."], "members": [{"member": "n = 1", "note": "[Sn(OH)₄(H₂O)₂] + C₃H₄O₄ ⇌ [Sn(C₃H₂O₄)(OH)₂(H₂O)₂] + 2 H₂O.", "ωB97M-V": 5.8, "PBE0-D3(BJ)": 6.5, "r²SCAN-D4": 6.0, "LC-ωPBE-D3(BJ)": 6.8, "CCSD(T)": 6.3}, {"member": "n = 2", "note": "[Sn(C₃H₂O₄)(OH)₂(H₂O)₂] + C₃H₄O₄ ⇌ [Sn(C₃H₂O₄)₂(H₂O)₂] + 2 H₂O.", "ωB97M-V": 1.0, "PBE0-D3(BJ)": 1.8, "r²SCAN-D4": 1.4, "LC-ωPBE-D3(BJ)": 2.1}], "agreement": {"margin": 0.5, "all methods": {"on_each_member's_sign": {"agree": 2, "disagree": 0}, "on_each_pair's_order": {"agree": 1, "disagree": 0}}, "PBE0-D3(BJ) against ωB97M-V": {"on_each_member's_sign": {"agree": 2, "disagree": 0}, "on_each_pair's_order": {"agree": 1, "disagree": 0}, "mean_difference": 0.75, "mean_absolute_difference_as_percent_of_the_mean_size": 22.1, "mean_absolute_difference_in_changes_between_members_as_percent_of_their_mean_size": 2.1}, "r²SCAN-D4 against ωB97M-V": {"on_each_member's_sign": {"agree": 2, "disagree": 0}, "on_each_pair's_order": {"agree": 1, "disagree": 0}, "mean_difference": 0.3, "mean_absolute_difference_as_percent_of_the_mean_size": 8.8, "mean_absolute_difference_in_changes_between_members_as_percent_of_their_mean_size": 4.2}, "LC-ωPBE-D3(BJ) against ωB97M-V": {"on_each_member's_sign": {"agree": 2, "disagree": 0}, "on_each_pair's_order": {"agree": 1, "disagree": 0}, "mean_difference": 1.05, "mean_absolute_difference_as_percent_of_the_mean_size": 30.9, "mean_absolute_difference_in_changes_between_members_as_percent_of_their_mean_size": 2.1}}}, {"quantity": "the product's shortest bond from the centre to that ligand, in Å", "methods_and_checks": ["B3LYP-D4 in C-PCM water, with no outer waters. Each species' form was chosen by ωB97M-V, allowing for outer waters, and so needn't be its lowest without them, or in another method."], "members": [{"member": "n = 1", "note": "In [Sn(C₃H₂O₄)(OH)₂(H₂O)₂].", "B3LYP-D4": 2.075}, {"member": "n = 2", "note": "In [Sn(C₃H₂O₄)₂(H₂O)₂].", "B3LYP-D4": 2.039}]}]}